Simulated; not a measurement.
{"formula": "Y2Ir2Al", "space_group": "Immm", "property": "Bader charges", "method": {"name": "r²SCAN, with Bader's analysis of the density", "program": "our DFT code", "known_error": "In our tests on over 100 crystals, our DFT code's and VASP's mean charges of an element differed by 0.01 e in the median, and by about 0.3 e at most, in perchlorates, where our DFT code's match a calculation with all the electrons."}, "notes": ["A Bader charge is not an oxidation state: in a salt it's usually smaller, and in an alloy it also counts how the atoms share the space.", "Our own script averages the atoms' charges, and gives any maximum of the density on a bond between two like atoms of a non-metal or metalloid to those atoms.", "Electrons between the atoms, as in an electride, count as an atom's unless the density has a maximum there.", "The values leave out spin–orbit coupling."], "structure": {"cell": {"a": 4.08, "b": 5.816, "c": 8.497}, "sites": [["Y", "4i", 0, 0, 0.3021], ["Ir", "4g", 0, 0.2582, 0], ["Al", "2b", 0, 0.5, 0.5]], "relaxed_in": "r²SCAN", "starting_structure": "a calculated one, made by putting other elements into a structure from the Materials Project or the Crystallography Open Database and relaxing it with the learned potential PET-OMat"}, "values": {"mean_charges_e": {"Y": 1.69, "Ir": -2.49, "Al": 1.6}, "mean_basin_volumes_Å3": {"Y": 15.1, "Ir": 30.5, "Al": 9.6}}, "ground_state": {"method": "r²SCAN", "program": "our DFT code", "energy_above_hull_meV_per_atom": 0, "magnetic_order": "none"}, "run_times": {"this_property": ["Our DFT code, r²SCAN single point with Bader charges (5 atoms, 864 k-points): 16 s on 4 vCPUs (AMD EPYC)."]}}